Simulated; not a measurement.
{"formula": "Hf3ZnC2", "space_group": "P6_3/mmc", "property": "Bader charges", "method": {"name": "r²SCAN, with Bader's analysis of the density", "program": "our DFT code", "known_error": "In our tests on over 100 crystals, our DFT code's and VASP's mean charges of an element differed by 0.01 e in the median, and by about 0.3 e at most, in perchlorates, where our DFT code's match a calculation with all the electrons."}, "notes": ["Sites are numbered by element in the order of the structure's list, and are given only where an element's atoms differ by 0.05 e or more.", "A Bader charge is not an oxidation state: in a salt it's usually smaller, and in an alloy it also counts how the atoms share the space.", "Our own script averages the atoms' charges, and gives any maximum of the density on a bond between two like atoms of a non-metal or metalloid to those atoms.", "Electrons between the atoms, as in an electride, count as an atom's unless the density has a maximum there.", "The values leave out spin–orbit coupling."], "values": {"mean_charges_e": {"Hf": 1.8, "Zn": -1.05, "C": -2.18}, "charges_of_unlike_sites_e": {"Hf1": 1.98, "Hf2": 1.71}, "mean_basin_volumes_Å3": {"Hf": 13.0, "Zn": 23.6, "C": 13.9}}, "structure": {"cell": {"a": 3.279, "c": 19.434}, "sites": [["Hf", "2a", 0, 0, 0], ["Hf", "4f", "1/3", "2/3", 0.1326], ["Zn", "2b", 0, 0, 0.25], ["C", "4f", "1/3", "2/3", 0.5715]], "relaxed_in": "r²SCAN", "starting_structure": "a calculated one, made by putting other elements into a structure from the Materials Project or the Crystallography Open Database and relaxing it with the learned potential PET-OMat"}, "ground_state": {"method": "r²SCAN", "program": "our DFT code", "energy_above_hull_meV_per_atom": 52, "magnetic_order": "none"}, "run_times": {"this_property": ["Our DFT code, r²SCAN single point with Bader charges (12 atoms, 675 k-points): 35 s on 4 vCPUs (AMD EPYC)."]}}